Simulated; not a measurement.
{"formula": "Sm3AgSiS7", "space_group": "P6_3", "property": "second-order optical susceptibility", "method": {"name": "r²SCAN perturbation theory to third order, for the electrons at low frequency with the ions held", "program": "Our DFT code, with our own scripts for the figures over directions", "known_error": "In our tests on 17 crystals with gaps over 1.5 eV in r²SCAN, a main entry was typically 15% from the one measured with infrared light and at worst 3 times it, in NaNO₂, and small entries were far rougher."}, "notes": ["The response has local fields but no excitons, and keeps r²SCAN's own gap, which is about 2.1 eV on its k-mesh, though a mesh can miss the band edges.", "d is half of χ⁽²⁾, in Voigt's notation with x along a and z along c. Symmetry, and Kleinman's at low frequency, gives the entries that aren't listed, and all change sign in the inverted crystal.", "A powder's d is Kurtz and Perry's root mean square over orientations, which ignores phase matching. The largest d is a size, without its sign.", "The tests that give the known error had no compound of Sm.", "The remaining notes are on the crystal's structure and ground state.", "Sm is calculated as trivalent, with its 4f electrons held in the core, so their moment and levels are left out. Its PAW file is pslibrary's, regenerated with an added f projector that was set by agreement with VASP.", "Sm's empty 4f level may really lie below the conduction band, and narrow the gap.", "r²SCAN puts Cu's and Ag's filled d levels too high, so such a compound's gap is typically 0.6 to 1.1 eV too narrow, and can close."], "structure": {"cell": {"a": 10.209, "c": 5.711}, "sites": [["Ag", "2a", 0, 0, 0], ["Sm", "6c", 0.1243, 0.36, 0.4537], ["Si", "2b", "1/3", "2/3", 0.8632], ["S", "2b", "1/3", "2/3", 0.231], ["S", "6c", 0.093, 0.2697, 0.9703], ["S", "6c", 0.1139, 0.5898, 0.7167]], "relaxed_in": "r²SCAN", "starting_structure": "a calculated one from the Materials Project"}, "values": {"powder_d_pm_per_V": 3.21, "largest_d_with_pump_and_harmonic_polarised_alike_pm_per_V": 5.75, "light_polarised_for_that_d": "along c", "d_pm_per_V": {"d33": -5.75, "d31": -1.5}, "refractive_indices_for_light_polarised": {"across c": 2.626, "along c": 2.595}, "miller_ratio_pm_per_V": 0.016}, "ground_state": {"method": "r²SCAN", "program": "our DFT code", "energy_above_hull_meV_per_atom": 0, "magnetic_order_without_4f_moments": "none"}, "notes_on_the_results": {"notes": ["Miller's ratio is the powder's d over the cube of the mean linear susceptibility. The run bounds its own numerical error at 0.19 pm/V in an entry of d."]}, "run_times": {"this_property": ["Our DFT code, r²SCAN DFPT Raman tensors and χ⁽²⁾ with their ground state (24 atoms, 36 k-points, 288-point k-mesh for the field's response in a reduced basis): 53 min on 32 vCPUs (Intel Xeon)."]}}